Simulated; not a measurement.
{"formula": "Ca2Ni3Ir", "space_group": "R-3m", "property": "magnetic ground state among collinear orders", "method": {"name": "r²SCAN", "program": "dft", "known_error": "On metals of V to Ni other than oxides and halides in our tests, it told rightly whether a magnet has a net moment or is an antiferromagnet in 82 of 96, made strong magnets' net moments 14% too large on average, and gave moments to 13 of 22 that have no magnetic order. Its competing phases and elements may have used any of our builds. Put on one zero, their energies agreed within 0.13 meV per atom in nine of ten, but about one magnetic run in fifty ended in another state."}, "notes": ["The moments are spins alone, and a site's is that within a sphere whose radius is about 0.4 of its atom's shortest bond.", "The values with spin–orbit coupling rest on a further run, with no atom moved and the spins started along c. All the others leave it out.", "Moments that are too large can reverse the polarisation's sign, as they do in iron.", "In our tests r²SCAN made most magnetic metals' net moments too large, a few by over half. A weak moment can be several times too large, and even a large one may not be real."], "caution": "Some of these results are doubtful; see the notes after them.", "values": {"magnetic_order": "ferromagnetic", "kind_of_order_is_decided_in_this_method": false, "net_moment_μB_per_formula_unit": 0.3, "magnetisation_T": 0.037, "site_moments_μB": {"Ni": 0.12, "Ir": 0.03}, "spin_polarisation_at_fermi_level_percent": -24, "with_spin_orbit": {"sizes_of_spin_moments_μB": {"Ni": 0.19}, "net_spin_moment_μB_per_formula_unit": 0.51}, "without_it_on_the_same_k_points": {"sizes_of_spin_moments_μB": {"Ni": 0.2}, "net_spin_moment_μB_per_formula_unit": 0.52}}, "structure": {"cell": {"a": 5.077, "c": 12.621}, "sites": [["Ca", "6c", 0, 0, 0.3746], ["Ni", "9d", 0.5, 0, 0.5], ["Ir", "3a", 0, 0, 0]], "relaxed_in": "r²SCAN", "starting_structure": "a calculated one from the Alexandria database"}, "ground_state": {"method": "r²SCAN", "program": "dft", "energy_above_hull_meV_per_atom": 0}, "notes_on_the_results": {"notes": ["The polarisation is averaged over about 0.1 eV, and is negative since it favours the minority spin.", "The magnetic order is undecided, since the lowest states are too close to rank with confidence. The values are for one of them. DFT often gives a metal weak moments that the real one lacks, so this one's may not be real.", "This is the lowest state found from seven collinear starts. With the full k-points, and relaxed only where that promised a gain, the best other state, which has no moments, lies 0.7 meV per Ni higher.", "Its states at the Fermi level have no value with spin–orbit coupling, since the ground state and the further runs with it and without it don't all have the same net moment, which may or may not be the coupling's doing."]}}